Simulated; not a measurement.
{"formula": "CuInGeS4", "space_group": "I-4", "property": "electric field gradients and quadrupole couplings", "method": {"name": "r²SCAN", "program": "dft", "known_error": "In our tests on 74 crystals, 83 quadrupole couplings of various elements lay typically 10% from the measured ones, and within 25% four times in five, though small ones can be far off."}, "notes": ["The gradients are for atoms at rest. Vzz is the tensor's principal value of largest size. A coupling is the size of eQVzz/h, for the isotope's tabulated quadrupole moment Q (Stone, IAEA, INDC(NDS)-0833, 2021).", "Spin–orbit coupling is left out, which can move the gradients at and beside In. In our tests it moved some heavy elements' by next to nothing, and Bi's in Bi₂Se₃ by over half.", "The remaining notes are on the crystal's structure and ground state.", "r²SCAN puts Cu's and Ag's filled d levels too high, so such a compound's gap is typically 0.6 to 1.1 eV too narrow, and can close."], "caution": "Some of these results are doubtful; see the notes after them.", "structure": {"cell": {"a": 5.573, "c": 10.092}, "sites": [["Cu", "2a", 0, 0, 0], ["In", "2b", 0, 0, 0.5], ["Ge", "2c", 0, 0.5, 0.25], ["S", "8g", 0.2264, 0.2444, 0.1342]], "relaxed_in": "r²SCAN", "starting_structure": "a calculated one from the Materials Project"}, "values": {"sites": {"Cu": {"Vzz_1e21_V_per_m2": 0.45, "asymmetry": 0.0, "Vzz_axis": "along c", "isotope": "63Cu", "quadrupole_coupling_size_MHz": 2.4, "highest_NQR_line_MHz": 1.2}, "In": {"Vzz_1e21_V_per_m2": 1.73, "asymmetry": 0.0, "isotope": "115In", "quadrupole_coupling_size_MHz": 32.3, "highest_NQR_line_MHz": 5.38}, "Ge": {"Vzz_1e21_V_per_m2": 0.55, "asymmetry": 0.0, "isotope": "73Ge", "quadrupole_coupling_size_MHz": 2.58, "highest_NQR_line_MHz": 0.431}, "S": {"Vzz_1e21_V_per_m2": -13.1, "asymmetry": 0.82, "isotope": "33S", "quadrupole_coupling_size_MHz": 21.9, "highest_NQR_line_MHz": 12.1}}}, "ground_state": {"method": "r²SCAN", "program": "dft", "energy_above_hull_meV_per_atom": 0, "magnetic_order": "none"}, "notes_on_the_results": {"notes": ["By Löwdin's projections, Cu's d orbitals hold 9.79 electrons, and dxy + dx²−y² − (dxz + dyz)/2 − dz² is +0.01, with z along the axis of Vzz. These counts move charge from anions to cations, so they compare only between sites with like neighbours, and to about 0.03 electron. A positive imbalance makes Vzz more positive, but uneven p orbitals, which aren't counted, often outweigh it.", "Where the asymmetry is near 1, Vzz's sign and axis say little."]}, "run_times": {"this_property": ["r²SCAN single point with electric field gradients (7 atoms, 245 k-points): 12 s on 4 vCPUs (AMD EPYC).", "r²SCAN single point (7 atoms, 245 k-points): 15 s on 4 vCPUs (AMD EPYC).", "Together these used 1.8 vCPU-minutes."]}}